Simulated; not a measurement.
{"property": "formation energy and charge levels of a defect in a 2D semiconductor or insulator", "host": "monolayer MoTe₂ (2H)", "formula": "MoTe2", "defect": "an adatom of In", "symbol": "In_ad", "series": ["Adatoms on monolayer MoTe₂, with what is put in changing", "Monolayers with In as an adatom, with the host changing"], "method": "Plane-wave PAW DFT in our DFT code, on a free-standing monolayer that repeats only in its plane, with no symmetry and no vibrations. r²SCAN+rVV10 made 106 rough relaxations in a cell of 36 sites at one k-point, from different sites, remade bonds, random moves and net spins, and from the lowest neutral shapes among 120 relaxations in the learned potential PET-MAD and in another. r²SCAN+rVV10 relaxed the lowest few at each charge in the main cell of 108 sites at Γ, and HSE06, which has no dispersion here, relaxed the lowest few of those, and each charge's shape at the next. r²SCAN+rVV10 also tried HSE06's lowest. rev-vdW-DF2 relaxed only r²SCAN+rVV10's lowest, or failing that HSE06's. Each of these three functionals has its own lattice, which is held. Forces were brought under 0.025 eV/Å. The charges from −2 to +2 were tried. The screened hybrid is a single point on HSE06's structure. It is r²SCAN with a share of exact exchange that follows the sheet's calculated screening, from 5% at short range to 100% at long range. Spin–orbit coupling is only in the values that name it, which are single points with any moment along the normal. Each listed charge's lowest state in the main cell was tested by our DFT code's search for lower electronic states. A charged cell is corrected to a lone defect by our own form of the dielectric-slab correction (after Komsa and others, Phys. Rev. X 4, 031044), with r²SCAN+rVV10's static polarisabilities and the far atoms' potentials.", "lab_check_and_known_error": "This kind missed its lab check for levels, sites and ionisation energies, and passed it for the type of doping. The levels were measured by tunnelling in Mo and W dichalcogenides on substrates, while these sheets are free, and are themselves uncertain by 0.1 to 0.35 eV. With spin–orbit shifts added, HSE06's one-electron levels missed 21 measured depths by 0.30 eV on average (14% of the gap, against a mark of 10%), mostly by being shallower, and ordered 87% of clearly different pairs rightly. Its charge transition levels missed 12 by 0.29 eV (15%), the screened hybrid's by 0.27 (14%), and both ordered only 55% rightly. HSE06 had the measured type of doping in 24 of 26 cases, and the site, shape or spin in 10 of 14, some of them measured on thicker crystals, and two hosts' ionisation energies missed by 3% on average. Before doubtful measurements were set aside those were 25 of 29, 10 of 15 and, for three hosts, 6%. No formation energy was checked against a measurement. In r²SCAN+rVV10, and mostly in Mo and W dichalcogenides, a cell about twice as large moved formation energies and levels by 0.02 eV on average (under 1% of the mean energy or gap), though a shallow carrier's can move by 0.2. In that functional VASP repeated 49 formation energies to 0.02 eV on average (0.7% of their mean size), and 99 levels to under 0.01 eV (0.3% of the gap). In 59 cases from across this kind, a search with three times the starts found an HSE06 state that was over 0.1 eV lower (4% of a typical gap) at 10 of 195 charges, by up to 0.85 eV, though at none in a Mo or W dichalcogenide.", "definitions": "A defect counts as named while its guests stay near their sites and no other atom leaves its own by most of a bond. Other defects of the same atoms, such as swaps, weren't searched in full. Charge transition levels are thermodynamic, between the lowest shapes and spins found at each charge, and include the weakly screened energy of charging a sheet in vacuum. Of the band gaps, only the screened hybrid's and G₀W₀'s have that energy too, so a level just beyond another method's edge (a negative depth) can be inside a free sheet's gap. The screened hybrid's depths can be a few tenths of an eV too large, as its gap is mostly wider than G₀W₀'s and lacks spin–orbit coupling. A substrate or a dielectric would narrow the gap, and make donors and acceptors shallower. A carrier spreads over the cell if its mean weight on the outer half of the atoms is over 60% of that on all. A charge that is only such a carrier isn't counted, and a method that doesn't hold a charge has no value for its levels. A defect that is positive at mid-gap acts as a donor, and one that is negative as an acceptor, while a neutral one may still be a deep trap. There two charges are given where a level lies within 0.1 eV, and a neutral defect's spread carrier counts as given up. The screening length is 2π times the in-plane polarisability. One-electron levels are Kohn–Sham eigenvalues above that method's valence band, aligned by the far atoms with no charge correction. They're among the ten bands on either side of the last filled one, less those that spread over the cell. Without spin or spin–orbit coupling each holds two electrons. HSE06's solid reservoirs have r²SCAN+rVV10's cells, which are scaled to its own minimum unless they hold layers, chains or molecules. In a limit that is rich in one of the host's elements, the monolayer sets the other's, and no further compound is considered. A method in which the monolayer is unstable against its elements has no such limits. Heights count from the bent sheet, and nearest atoms are in Å from the defect's middle, with z along the normal. Moments are Hirshfeld's. A small v is a vacancy.", "notes": ["In_ad(-1) has another spin within 0.05 eV in HSE06, so its spin is undecided.", "In_ad(-1) has opposed moments in HSE06, which favours them, so it may be a broken-symmetry stand-in for the true spin state. Its largest moment is 0.8 μB there, and 0.6 in r²SCAN+rVV10.", "At the charge +2, r²SCAN+rVV10 didn't hold a further hole at the defect.", "In HSE06 the level to the charge -2 lies well inside the conduction band, and isn't listed.", "In HSE06 and the screened hybrid the charge -1 is stable over less than 0.15 eV, which is within the method's error."], "host_values": {"lattice_constants_Å": {"HSE06": [3.512], "r²SCAN+rVV10": [3.54], "rev-vdW-DF2": [3.538]}, "bonds_in_HSE06_Å": {"Mo–Te": [2.7]}, "band_gap_eV": {"HSE06": 1.57, "screened hybrid": 1.9, "r²SCAN+rVV10": 1.17, "rev-vdW-DF2": 1.11, "r²SCAN+rVV10 with spin–orbit coupling": 1.04, "G₀W₀ from r²SCAN, on HSE06's structure": 1.67}, "valence_band_from_the_vacuum_eV": {"HSE06": -5.22, "screened hybrid": -5.4, "r²SCAN+rVV10": -5.08, "rev-vdW-DF2": -5.08, "r²SCAN+rVV10 with spin–orbit coupling": -4.95}, "static_screening_length_in_r²SCAN+rVV10_Å": 67.6, "carriers_trapped_by_the_perfect_sheet": {"about": "In the same cells and methods, the sheet with no defect was searched for a pair of holes or of electrons that traps itself, from joined atoms and broken bonds, and in HSE06 for a single carrier, from a few distortions. A positive depth means that they are lower trapped than in the band, and a negative one that the state is metastable. No barrier to trapping was calculated, and none of this was checked against a measurement.", "states": [{"carriers": "an electron", "structure_in_HSE06": "No bond is made or broken. The largest moment is 0.78 μB, on Mo.", "transition": "(0/-1)", "below_the_conduction_band_eV": {"HSE06": -0.06, "screened hybrid": 0.02}}, {"carriers": "two electrons", "structure_in_HSE06": "No bond is made or broken. The largest moment is 0.80 μB, on Mo.", "transition": "(0/-2)", "below_the_conduction_band_eV": {"HSE06": -0.33, "screened hybrid": -0.24}}]}, "formation_energy_eV_per_formula_unit": {"HSE06": -1.0, "r²SCAN+rVV10": -0.66, "rev-vdW-DF2": -0.53}}, "formation_energy_when_neutral_eV": {"from solid In (I4/mmm)": {"HSE06": 1.21, "r²SCAN+rVV10": 1.31, "rev-vdW-DF2": 1.19}}, "energy_released_as_the_free_neutral_atom_joins_the_sheet_eV": {"HSE06": 1.1, "r²SCAN+rVV10": 1.34, "rev-vdW-DF2": 1.23}, "charge_with_the_Fermi_level_at_mid_gap": {"HSE06": "+1", "screened hybrid": "+1", "r²SCAN+rVV10": "+1", "rev-vdW-DF2": "+1"}, "charges_stable_within_the_gap": {"HSE06": [1, 0, -1], "screened hybrid": [1, 0, -1]}, "charge_transition_levels": [{"transition": "(+1/0)", "from_the_vacuum_eV": {"HSE06": -4.26, "screened hybrid": -4.22, "r²SCAN+rVV10": -4.27, "rev-vdW-DF2": -4.29, "r²SCAN+rVV10 with spin–orbit coupling": -4.25}, "above_the_valence_band_eV": {"HSE06": 0.95, "screened hybrid": 1.18, "r²SCAN+rVV10": 0.81, "rev-vdW-DF2": 0.79, "r²SCAN+rVV10 with spin–orbit coupling": 0.69}, "below_the_conduction_band_eV": {"HSE06": 0.62, "screened hybrid": 0.72, "r²SCAN+rVV10": 0.36, "rev-vdW-DF2": 0.32, "r²SCAN+rVV10 with spin–orbit coupling": 0.34}}, {"transition": "(0/-1)", "from_the_vacuum_eV": {"HSE06": -3.71, "screened hybrid": -3.63, "r²SCAN+rVV10": -3.68, "rev-vdW-DF2": -3.68, "r²SCAN+rVV10 with spin–orbit coupling": -3.67}, "above_the_valence_band_eV": {"HSE06": 1.5, "screened hybrid": 1.77, "r²SCAN+rVV10": 1.4, "rev-vdW-DF2": 1.4, "r²SCAN+rVV10 with spin–orbit coupling": 1.28}, "below_the_conduction_band_eV": {"HSE06": 0.07, "screened hybrid": 0.14, "r²SCAN+rVV10": -0.22, "rev-vdW-DF2": -0.29, "r²SCAN+rVV10 with spin–orbit coupling": -0.24}, "notes_on_the_results": {"caution": ["In HSE06 and the screened hybrid the perfect sheet's own level for trapped electrons is deeper than this one or within 0.2 eV of it, so in this step the defect holds them little better, if at all."]}}], "agreement_of_the_methods": "HSE06, r²SCAN+rVV10 and rev-vdW-DF2 agree on the sign of the formation energy from the elements, and span 0.12 eV, or 9% of the largest. HSE06, screened hybrid, r²SCAN+rVV10 and rev-vdW-DF2 agree on its charge at mid-gap. From the vacuum, the 4 functionals' (+1/0) levels span 0.07 eV, or 4% of HSE06's gap. From the vacuum, the 4 functionals' (0/-1) levels span 0.08 eV, or 5% of HSE06's gap.", "states": [{"charge": 1, "method": "HSE06", "net_spin_μB": 0, "structure": "One In lies 2.49 Å beyond the sheet's outer plane of atoms, in line with a site of Mo along the normal, with 3 Te at 3.24 Å.", "Bader_charges_e": ["In +0.65"], "one_electron_levels_in_the_gap_eV": {"HSE06": ["1.52: empty, 83% on Mo, 15% on Te"], "r²SCAN+rVV10 with spin–orbit coupling": []}, "charge_correction_eV": 0.78, "nearest_atoms": ["In 0.00 0.00 4.30", "Te 0.00 2.06 1.79", "Te 1.79 -1.03 1.79", "Te -1.79 -1.03 1.79", "Mo 0.00 0.00 0.04"], "next_states_found": [{"higher_by_eV": {"HSE06": 0.14}, "net_spin_μB": 0, "structure": "One In lies 2.61 Å beyond the sheet's outer plane of atoms, in a hollow, with 3 Te at 3.33 Å."}]}, {"charge": 0, "method": "HSE06", "net_spin_μB": 1, "structure": "One In lies 2.38 Å beyond the sheet's outer plane of atoms, in line with a site of Mo along the normal, with 3 Te at 3.16 (×2) and 3.25 Å.", "largest_moments_μB": ["Mo 0.81", "Mo 0.18", "Mo 0.17", "Mo 0.15", "Mo -0.10", "Mo -0.10", "Mo -0.06"], "Bader_charges_e": ["In +0.58"], "one_electron_levels_in_the_gap_eV": {"HSE06": ["0.65: up, filled, 72% on Mo, 26% on Te", "0.16: down, filled, 72% on Mo, 27% on Te"], "r²SCAN+rVV10 with spin–orbit coupling": ["0.69: filled"]}, "nearest_atoms": ["In 0.00 0.00 4.18", "Te 1.68 -1.04 1.72", "Te -0.07 1.97 1.72", "Te -1.97 -1.14 1.87", "Mo -0.29 -0.16 0.03"], "next_states_found": [{"higher_by_eV": {"HSE06": 0.08}, "net_spin_μB": 1, "structure": "One In lies 2.43 Å beyond the sheet's outer plane of atoms, in line with a site of Mo along the normal, with 3 Te at 3.21 Å."}, {"higher_by_eV": {"HSE06": 0.14}, "net_spin_μB": 1, "structure": "One In lies 2.51 Å beyond the sheet's outer plane of atoms, with 3 Te at 3.16, 3.30 and 3.35 Å. Its moments are opposed (a broken-symmetry state), so this isn't a true gap between multiplets."}]}, {"charge": -1, "method": "HSE06", "net_spin_μB": 0, "structure": "One In lies 2.25 Å beyond the sheet's outer plane of atoms, in line with a site of Mo along the normal, with 3 Te at 3.10 (×2) and 3.18 Å.", "largest_moments_μB": ["Mo -0.79", "Mo 0.79", "Mo 0.78", "Mo -0.78", "Mo -0.50", "Mo 0.49", "Mo 0.09"], "Bader_charges_e": ["In +0.53"], "one_electron_levels_in_the_gap_eV": {"HSE06": ["0.17: up, filled, 69% on Mo, 30% on Te", "0.58: up, filled, 69% on Mo, 30% on Te", "1.49: up, empty, 75% on Mo, 21% on Te, 5% on In", "0.17: down, filled, 69% on Mo, 30% on Te", "0.59: down, filled, 69% on Mo, 30% on Te", "1.49: down, empty, 75% on Mo, 21% on Te, 5% on In"], "r²SCAN+rVV10 with spin–orbit coupling": ["0.09 (×2): filled", "0.68 (×2): filled", "1.01 (×2): empty"]}, "charge_correction_eV": 0.57, "nearest_atoms": ["In 0.00 0.00 4.06", "Te -1.70 -1.14 1.73", "Te 0.14 2.05 1.73", "Te 1.94 -1.12 1.80", "Mo 0.16 -0.09 0.06"], "next_states_found": [{"higher_by_eV": {"HSE06": 0.02}, "net_spin_μB": 2, "structure": "One In lies 2.25 Å beyond the sheet's outer plane of atoms, in line with a site of Mo along the normal, with 3 Te at 3.10 (×2) and 3.19 Å. Its moments are opposed (a broken-symmetry state), so this isn't a true gap between multiplets."}, {"higher_by_eV": {"HSE06": 0.27}, "net_spin_μB": 0, "structure": "One In lies 2.35 Å beyond the sheet's outer plane of atoms, in line with a site of Mo along the normal, with 3 Te at 3.12 (×2) and 3.25 Å."}]}], "lowest_neutral_shapes_of_the_search": [{"method": "r²SCAN+rVV10, roughly, in the small cell", "above_the_lowest_eV": 0.0, "net_spin_μB": 1, "structure": "One In lies 2.33 Å beyond the sheet's outer plane of atoms, in line with a site of Mo along the normal, with 3 Te at 3.12 (×2) and 3.23 Å."}, {"method": "r²SCAN+rVV10, roughly, in the small cell", "above_the_lowest_eV": 0.15, "net_spin_μB": 1, "structure": "One In lies 2.44 Å beyond the sheet's outer plane of atoms, in a hollow, with 3 Te at 3.13, 3.23 and 3.29 Å."}], "run_times": ["r²SCAN+rVV10 single point in our DFT code (36 atoms): 14 s on 4 vCPUs (AMD EPYC).", "r²SCAN+rVV10 rough relaxations of the search, up to eight in turn, in our DFT code, 20 runs (37 atoms): 39 to 13,402 s each on 4 vCPUs (AMD EPYC, Intel Xeon).", "relaxations with a learned potential, and not DFT (37 atoms): 2 s on one shared H100.", "relaxations with the learned potential PET-MAD, and not DFT (37 atoms): 46 s on 16 vCPUs (Intel Xeon).", "r²SCAN+rVV10 single point in our DFT code, 6 runs (108 to 109 atoms): 43 to 240 s each on 16 vCPUs (AMD EPYC, Intel Xeon).", "r²SCAN+rVV10 relaxation in our DFT code, 17 runs (109 atoms): 56 to 2,042 s each on 16 vCPUs (AMD EPYC, AMD EPYC 9R45, Intel Xeon).", "HSE06 single point in our DFT code (108 atoms): 14 s on one H100.", "HSE06 relaxation in our DFT code, 8 runs (109 atoms): 15 to 44 s each on one H100.", "HSE06 relaxation in our DFT code, 10 runs (109 atoms): 12 to 29 s each on one H200.", "HSE06 search for a lower electronic state in our DFT code, 2 runs (109 atoms): 59 to 64 s each on one H100.", "r²SCAN+rVV10 search for a lower electronic state in our DFT code, 4 runs (109 atoms): 318 to 572 s each on 16 vCPUs (AMD EPYC).", "screened hybrid single point in our DFT code (108 atoms): 31 s on one H200.", "screened hybrid single point with a search for a lower electronic state in our DFT code, 3 runs (109 atoms): 46 to 178 s each on one H200.", "rev-vdW-DF2 single point in our DFT code (108 atoms): 26 s on 16 vCPUs (AMD EPYC).", "rev-vdW-DF2 relaxation with a search for a lower electronic state in our DFT code, 4 runs (109 atoms): 83 to 1,396 s each on 16 vCPUs (AMD EPYC, Intel Xeon 6975P-C).", "r²SCAN+rVV10 spin–orbit single point in our DFT code (108 atoms): 15 s on one H200.", "r²SCAN+rVV10 spin–orbit single point with a search for a lower electronic state in our DFT code, 3 runs (109 atoms): 22 to 60 s each on one H200.", "HSE06 search for a lower electronic state in our DFT code, 2 runs (109 atoms): 53 to 129 s each on one H200.", "screened hybrid single point with a search for a lower electronic state in our DFT code (109 atoms): 172 s on one H100.", "r²SCAN+rVV10 spin–orbit single point with a search for a lower electronic state in our DFT code (109 atoms): 58 s on one H100."]}